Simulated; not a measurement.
{"formula": "Ca4AgAl3", "space_group": "Pmm2", "property": "plasma frequency and Fermi velocity", "method": {"name": "r²SCAN", "program": "The DFT code and BoltzTraP2 26.3.1", "known_error": "In our tests on 28 metals, its plasma frequencies missed the measured ones by 13% in the median and were mostly too high, most of all in the magnets Fe and FeSn, at 1.7 and 2.6 times the measured."}, "notes": ["BoltzTraP2 interpolated the bands from 2784 irreducible k-points. The sums over the Fermi surface are at 300 K, without spin–orbit coupling. The plasma frequency is Drude's, unscreened. All electrons are taken to have one mean free path λ, which isn't calculated. Correlations that make electrons heavier are left out."], "structure": {"cell": {"a": 4.169, "b": 4.523, "c": 11.744}, "sites": [["Ca", "1a", 0, 0, 0], ["Ca", "1b", 0, 0.5, 0.2985], ["Ca", "1c", 0.5, 0, 0.5032], ["Ca", "1d", 0.5, 0.5, 0.7965], ["Ag", "1a", 0, 0, 0.7075], ["Al", "1b", 0, 0.5, 0.5883], ["Al", "1c", 0.5, 0, 0.2139], ["Al", "1d", 0.5, 0.5, 0.0846]], "relaxed_in": "r²SCAN", "starting_structure": "a calculated one from the Alexandria database"}, "values": {"plasma_frequency_eV": 3.72, "rms_fermi_velocity_1e5_m_per_s": 4.97, "resistivity_times_mean_free_path_1e-16_ohm_m2": 19.6, "lowest_plasma_frequency_eV": 1.47, "highest_plasma_frequency_eV": 5.02, "resistivity_times_mean_free_path_along_best_axis_1e-16_ohm_m2": 12.5, "resistivity_times_mean_free_path_along_worst_axis_1e-16_ohm_m2": 89.1}, "ground_state": {"method": "r²SCAN", "program": "dft", "energy_above_hull_meV_per_atom": 50, "magnetic_order": "none"}, "notes_on_the_results": {"notes": ["The plasma frequency is 5.02 eV along a, 3.76 along b and 1.47 along c, with a root mean square of 3.72. On their own k-mesh, these sums have 0.59 states per eV and atom at the Fermi level.", "The resistivity times λ is 12.5 × 10⁻¹⁶ Ω m² along a, 16.2 along b and 89.1 along c, with a harmonic mean of 19.6."]}, "run_times": {"this_property": ["r²SCAN single point with band energies (8 atoms, 200 k-points, bands at 72 k-points): 30 s on 4 vCPUs (AMD EPYC).", "r²SCAN single point with band energies, 9 runs (8 atoms, 200 k-points): from 16 s (bands at 168 k-points) to 29 s (bands at 1,089 k-points) on 16 vCPUs (AMD EPYC), summing to 3.3 min.", "BoltzTraP2, band interpolation and Boltzmann transport, 5 runs (8 atoms, 6 bands): from 6 s (72 irreducible k-points) to 69 s (2,784 irreducible k-points) on 4 vCPUs (Intel Xeon), summing to 1.8 min.", "Together these used 61 vCPU-minutes."]}}